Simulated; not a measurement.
{"formula": "Li2HfBr6", "space_group": "P-31c", "property": "relaxed structure and formation energy", "method": {"name": "r²SCAN+rVV10", "program": "dft", "known_error": "On layered crystals in our tests, it missed measured formation enthalpies by 0.08 eV per atom and volumes by 1.9% on average. Its competing phases and elements may have used any of our builds. Put on one zero, their energies agreed within 0.13 meV per atom in nine of ten, but about one magnetic run in fifty ended in another state."}, "notes": ["A learned potential took the relaxation's first steps, and DFT finished it. No distortion of lower symmetry was looked for, except any that an order of spins or orbitals brings, so the crystal may be unstable against one.", "The values with spin–orbit coupling rest on a further run, with no atom moved. All the others leave it out.", "The hull is built from a list of measured and predicted phases of these elements, in the same method. Most of those were relaxed by a learned potential and then loosely by DFT, which in a few left the potential's cell as it was.", "In our tests the cohesive energies of 22 transition metals missed by 0.4 eV per atom on average, and a compound carries its elements' errors in proportion.", "A label such as Li1 counts that element's sites, in the structure's order.", "The formation energy is relative to bcc Li, hcp Hf and solid Br₂.", "Our list of phases has no other structure of this formula, so none was compared.", "The gap of a halide in r²SCAN+rVV10 is typically 25 to 35% too narrow, by our tests.", "With spin–orbit coupling a gap in r²SCAN+rVV10 is usually too narrow, so it needn't be nearer the real one than the gap without."], "values": {"formation_energy_eV_per_atom": -1.674, "energy_above_hull_meV_per_atom": 0, "cohesive_energy_eV_per_atom": 3.77, "band_gap_eV": 3.57, "gap_is_direct": false, "least_direct_gap_eV": 3.68, "density_g_per_cm3": 4.7, "volume_Å3_per_atom": 26.38, "magnetic_order": "none", "formation_energy_with_spin_orbit_eV_per_atom": -1.671, "band_gap_with_spin_orbit_eV": 3.37, "least_direct_gap_with_spin_orbit_eV": 3.47, "dimensions_of_bonding": 2, "is_polar": false, "nearest_neighbours_Å": {"Hf–Br": 2.61, "Li–Br": 2.71}, "neighbours": {"Li1": "6 Br at 2.71 Å [LiBr₆ octahedron, angles 86 to 92°]", "Li2": "6 Br at 2.71 Å [LiBr₆ octahedron, angles 86 to 92°]", "Hf": "6 Br at 2.61 Å [HfBr₆ octahedron]", "Br": "1 Hf at 2.61 Å and 2 Li at 2.71 Å"}, "shortest_distances_of_other_pairs_Å": {"Li–Li": 3.83, "Li–Hf": 3.83}, "lowest_mixture_of_other_formulas": [{"formula": "HfBr4", "space_group": "P2/c", "share_of_atoms": 0.556, "formation_energy_eV_per_atom": -1.57, "structure_is_by_analogy": true}, {"formula": "LiBr", "space_group": "Fm-3m", "share_of_atoms": 0.444, "formation_energy_eV_per_atom": -1.736, "structure_is_from": "the Materials Project"}], "energy_above_that_mixture_meV_per_atom": -31}, "structure": {"cell": {"a": 6.638, "c": 12.445}, "sites": [["Li", "2a", 0, 0, 0.25], ["Li", "2c", "1/3", "2/3", 0.25], ["Hf", "2d", "2/3", "1/3", 0.25], ["Br", "12i", 0.012, 0.3448, 0.6288]], "relaxed_in": "r²SCAN+rVV10", "before_relaxation": {"source": "a guess, made by putting other elements into another crystal's structure, and relaxing or resizing it with learned potentials", "space_group": "P-31c", "cell": {"a": 6.685, "c": 13.28}, "sites": [["Li", "2a", 0, 0, 0.25], ["Li", "2c", "1/3", "2/3", 0.25], ["Hf", "2d", "2/3", "1/3", 0.25], ["Br", "12i", 0.0135, 0.3473, 0.6366]]}}, "notes_on_the_results": {"notes": ["Through its 6 Br, each Li shares edges with 3 Li and 3 Hf. Through its 6 Br, Hf shares edges with 6 Li.", "The strongest bonds, judged by their lengths, form layers, and the shortest contact between those is Br–Br at 3.86 Å.", "No moments survive from a start with parallel spins.", "The band gap is indirect, from Γ to M. The least direct gap lies at Γ."]}, "run_times": {"relaxation_and_ground_state": ["The learned potential PET-MAD, first guess at the structure, which DFT may not use (18 atoms): 10 s on 4 vCPUs (Intel Xeon).", "r²SCAN+rVV10 single point, 2 runs (18 atoms): 19 s (18 k-points) and 52 s (32 k-points, spin-polarised) on 4 vCPUs (Intel Xeon).", "r²SCAN+rVV10 relaxation, 2 runs (18 atoms): 9 s (108 k-points, 2 steps) and 10 s (32 k-points, 6 steps) on 16 vCPUs (Intel Xeon).", "r²SCAN+rVV10 single point with band energies, 2 runs (18 atoms, 32 k-points): 8 s (bands at 19 k-points) and 10 s (bands at 30 k-points) on 16 vCPUs (Intel Xeon).", "r²SCAN+rVV10+SOC single point with band energies, 2 runs (18 atoms, 18 k-points): 18 s (with a search for the band edges over many further k-points) and 23 s (bands at 10 k-points) on 16 vCPUs (Intel Xeon).", "Together these used 26 vCPU-minutes."]}}